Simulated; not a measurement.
{"formula": "CoNi3Pd", "space_group": "P2_1/m", "property": "electric field gradients and quadrupole couplings", "method": {"name": "r²SCAN", "program": "our DFT code", "known_error": "In our tests on 74 crystals, none a known magnet or with a U, 83 quadrupole couplings lay typically 10% from the measured ones, but small ones can be far off, and in four salts with nearly degenerate d orbitals Fe's Mössbauer splittings were mostly 1.6 to 3 times too large."}, "notes": ["The gradients are for atoms at rest. Vzz is the tensor's principal value of largest size. A coupling is the size of eQVzz/h, for the isotope's tabulated quadrupole moment Q (Stone, IAEA, INDC(NDS)-0833, 2021). A site's number counts its element's sites in the structure's order.", "The gradient at Pd is what is left of large parts that cancel. In our repeats of gradients over 0.3 × 10²¹ V/m² that passed our other checks, our DFT code's and VASP's sizes differed by over a quarter at 3 of 36 sites of Pd and 12 of 55 of Pt.", "The gradients are those of the magnetic state, whose order, uneven filling of the orbitals or slight distortion can give a site a gradient or an asymmetry that the structure's symmetry forbids. Where it makes a site's atoms differ, the largest is given. An NQR line leaves out the hyperfine field of that order, which would split it.", "The remaining notes are on the crystal's structure and ground state.", "r²SCAN puts the magnetic metals Cr, Fe and Co too low in energy beside many of their compounds, so one that has been made can seem unstable, most of all where that element is among its competing phases.", "r²SCAN can give a metal moments that are too large, or that the real one lacks, and can choose the wrong order."], "caution": "Some of these results are doubtful; see the notes after them.", "values": {"sites": {"Co": {"Vzz_1e21_V_per_m2": 2.27, "asymmetry": 0.31, "Vzz_axis": "at 41° to its shortest bond (to Ni)", "isotope": "59Co", "quadrupole_coupling_size_MHz": 23.1, "highest_NQR_line_MHz": 4.9}, "Ni1": {"Vzz_1e21_V_per_m2": 1.25, "asymmetry": 0.74, "isotope": "61Ni", "quadrupole_coupling_size_MHz": 4.88, "highest_NQR_line_MHz": 2.65}, "Ni2": {"Vzz_1e21_V_per_m2": 0.57, "asymmetry": 0.35, "isotope": "61Ni", "quadrupole_coupling_size_MHz": 2.23, "highest_NQR_line_MHz": 1.14}, "Ni3": {"Vzz_1e21_V_per_m2": -1.93, "asymmetry": 0.36, "isotope": "61Ni", "quadrupole_coupling_size_MHz": 7.55, "highest_NQR_line_MHz": 3.86}, "Pd": {"Vzz_1e21_V_per_m2": -2.2, "asymmetry": 0.94, "isotope": "105Pd", "quadrupole_coupling_size_MHz": 35.1, "highest_NQR_line_MHz": 9.36}}}, "structure": {"cell": {"a": 6.304, "b": 2.547, "c": 7.591, "beta": 107.86}, "sites": [["Co", "2e", 0.0942, 0.25, 0.1415], ["Ni", "2e", 0.4936, 0.25, 0.2506], ["Ni", "2e", 0.6857, 0.25, 0.0221], ["Ni", "2e", 0.6933, 0.25, 0.5724], ["Pd", "2e", 0.1283, 0.25, 0.6635]], "relaxed_in": "r²SCAN", "starting_structure": "a calculated one from the Alexandria database"}, "ground_state": {"method": "r²SCAN", "program": "our DFT code", "energy_above_hull_meV_per_atom": 88, "magnetic_order": "ferromagnetic"}, "notes_on_the_results": {"notes": ["By Löwdin's projections, Co's d orbitals hold 7.69 electrons, and dxy + dx²−y² − (dxz + dyz)/2 − dz² is +0.09, with z along the axis of Vzz. These counts move charge from anions to cations, so they compare only between sites with like neighbours, and to about 0.03 electron. A positive imbalance makes Vzz more positive, but uneven p orbitals, which aren't counted, often outweigh it.", "The gradient at Ni1, Ni2 and Ni3 is less sure than the known error says. In our repeats of gradients over 0.3 × 10²¹ V/m² that passed our other checks, our DFT code's and VASP's sizes differed by over a quarter at 17 of 48 sites of Ni and 12 of 44 of Ir, against 4% of all others.", "At Ni1, Ni2, Ni3 and Pd, a coarser mesh of k-points may change the gradient by up to a quarter, or by 0.04 × 10²¹ V/m² where it is small.", "Where the asymmetry is near 1, Vzz's sign and axis say little."]}, "run_times": {"this_property": ["Our DFT code, r²SCAN single point with electric field gradients, 2 runs (10 atoms, spin-polarised): 4.7 min (1,620 k-points) and 4.8 min (3,366 k-points) on 16 vCPUs.", "Our DFT code, r²SCAN single point (10 atoms, 816 k-points, spin-polarised): 54 s on 16 vCPUs (AMD EPYC).", "Together these used 2.8 vCPU-hours."]}}